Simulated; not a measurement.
{"formula": "Rb2PdSe2", "space_group": "Immm", "property": "lattice thermal conductivity", "of": {"temperature_K": 300}, "method": {"name": "the phonons' Boltzmann equation with three-phonon, four-phonon and isotope scattering, and wave-like tunnelling between branches, on forces from r²SCAN+rVV10", "program": "The DFT code, phono3py 4.13 and FourPhonon 1.3, with our own scripts for the force constants", "known_error": "In our test of r²SCAN near 300 K on 44 crystals that are bonded in three dimensions, it lay typically 13% above single crystals' measured values and 50% above polycrystals', and one in ten was off by a factor of 2."}, "notes": ["The crystal is taken as perfectly ordered, and any mixing of its elements on one kind of site, as in a solid solution, would usually lower the conductivity, and greatly if their masses differ widely.", "The conductivity is a mean over directions, for the perfect lattice as it is at 0 K, whether or not that survives to this temperature.", "The force constants were fitted to the forces in 138 randomly displaced supercells, with Born charges found by perturbation theory with r²SCAN.", "The strongest bonds set the cubic forces' share, which says little of a loosely held atom.", "The carriers' medians are weighted by the heat that each mode carries, and that of the free path needn't be the product of the other two. These medians follow whichever modes still carry the heat, so more scattering can raise them.", "The carriers' speed along a direction is only its part that way, and the figures that name no direction are of the mean.", "Branches are counted from the lowest at each wavevector.", "The phonons' mesh has 2,394 wavevectors, and a listed mode's share of the heat is that of all its equivalent wavevectors together. The modes nearest Γ also stand for the longer waves that the mesh misses, so their shares, and those of the lowest frequencies, depend on the mesh.", "Tunnelling between branches is in the conductivity, and is left out of the shares of the heat and of the medians.", "Wavevectors q are in the reciprocal axes of the conventional cell.", "The remaining notes are on the crystal's structure and ground state.", "The gap in r²SCAN+rVV10 is typically 20 to 30% too narrow, by our tests."], "caution": "The crystal's structure or ground state is in some doubt; see the notes after the results.", "values": {"conductivity_W_per_m_K": 2.5, "conductivity_by_axis_W_per_m_K": {"a": 4.3, "b": 1.6, "c": 1.6}, "isotopically_pure_conductivity_W_per_m_K": 2.5, "conductivity_in_100_nm_grains_W_per_m_K": 1.8, "conductivity_by_axis_within_one_100_nm_grain_W_per_m_K": {"a": 3.2, "b": 1.2, "c": 1.1}, "frequency_below_which_heat_is_carried_in_100_nm_grains_cm-1": {"50%": 50, "90%": 96}, "percent_of_heat_by_the_lowest_three_branches_in_100_nm_grains": 63, "lattice_thermal_diffusivity_mm2_per_s": 1.8, "isochoric_heat_capacity_MJ_per_m3_K": 1.39, "heat_carriers": {"median_free_path_nm": 18, "median_speed_km_per_s": 1.9, "median_lifetime_ps": 8.8, "percent_of_heat_capacity_that_carries_half_the_heat": 2.0}, "heat_carriers_along_the_best_direction": {"median_speed_km_per_s": 1.8, "median_lifetime_ps": 7.3, "percent_of_heat_capacity_that_carries_half_the_heat": 1.5}, "heat_carriers_along_the_worst_direction": {"median_speed_km_per_s": 1.3, "median_lifetime_ps": 8.5, "percent_of_heat_capacity_that_carries_half_the_heat": 0.95}, "frequency_below_which_heat_is_carried_cm-1": {"50%": 40, "90%": 88}, "percent_of_heat_by_frequency_cm-1": {"0 to 20": 21, "20 to 40": 28, "40 to 60": 23, "60 to 80": 13, "80 to 100": 9, "100 to 120": 3, "over 120": 4}, "percent_of_heat_by_branch": {"1": 26, "2": 23, "3": 23, "4": 5, "5": 5, "6": 6, "7 to 15": 13}, "modes_that_carry_the_most_heat": [{"branch": 3, "at": "q = (1/19, 0, 0)", "equivalent_wavevectors": 2, "frequency_cm-1": 19, "speed_km_per_s": 4.1, "lifetime_ps": 120, "percent_of_heat": 3.7}, {"branch": 3, "at": "q = (1/19, 0, 1/7)", "equivalent_wavevectors": 4, "frequency_cm-1": 21, "speed_km_per_s": 3.6, "lifetime_ps": 57, "percent_of_heat": 2.4}, {"branch": 2, "at": "q = (0, 1/9, 1/7)", "equivalent_wavevectors": 4, "frequency_cm-1": 12, "speed_km_per_s": 1.8, "lifetime_ps": 190, "percent_of_heat": 1.9}, {"branch": 2, "at": "q = (1/19, 1/9, 0)", "equivalent_wavevectors": 4, "frequency_cm-1": 13, "speed_km_per_s": 1.9, "lifetime_ps": 150, "percent_of_heat": 1.8}, {"branch": 3, "at": "q = (0, 1/9, 0)", "equivalent_wavevectors": 2, "frequency_cm-1": 15, "speed_km_per_s": 3.0, "lifetime_ps": 93, "percent_of_heat": 1.7}, {"branch": 2, "at": "q = (1/19, 0, 2/7)", "equivalent_wavevectors": 4, "frequency_cm-1": 20, "speed_km_per_s": 3.2, "lifetime_ps": 62, "percent_of_heat": 1.6}, {"branch": 1, "at": "q = (1/19, 1/9, 1/7)", "equivalent_wavevectors": 8, "frequency_cm-1": 13, "speed_km_per_s": 1.7, "lifetime_ps": 95, "percent_of_heat": 1.5}, {"branch": 2, "at": "q = (1/19, 0, 1/7)", "equivalent_wavevectors": 4, "frequency_cm-1": 15, "speed_km_per_s": 2.5, "lifetime_ps": 75, "percent_of_heat": 1.5}], "heat_capacity_weighted_anharmonic_linewidth_percent_of_frequency": 2.0, "cubic_forces_at_classical_thermal_displacements_percent_of_harmonic": 22, "four_phonon_percent_of_heat_carrying_phonons_scattering": 12, "tunnelling_percent_of_conductivity": 3}, "structure": {"cell": {"a": 3.786, "b": 7.589, "c": 10.032}, "sites": [["Rb", "4i", 0, 0, 0.3054], ["Pd", "2b", 0, 0.5, 0.5], ["Se", "4g", 0, 0.2147, 0]], "relaxed_in": "r²SCAN+rVV10", "starting_structure": "a calculated one from the Materials Project"}, "ground_state": {"method": "r²SCAN+rVV10", "program": "dft", "energy_above_hull_meV_per_atom": 0, "magnetic_order": "none"}, "notes_on_the_results": {"notes": ["The conductivity would be 15% higher without four-phonon scattering, and 2% lower in the relaxation-time approximation.", "Our own correction for the longest sound waves, which phono3py's mesh samples poorly, gives 8% of the conductivity.", "The grains' walls are taken to scatter every phonon. The conductivity in grains includes 0.07 W/(m K) of tunnelling, which was calculated again with the walls' scattering added to the modes' widths. The values by axis within one grain include tunnelling.", "By the fitted force constants, the lowest optical mode at Γ is 54 cm⁻¹, with 51% of its kinetic energy on Se and 49% on Rb; and the lowest mode of the waves that double the cell, at the zone-boundary point q = (0, 0, 1), is 22 cm⁻¹, moving the atoms mostly along a, with 40% of its kinetic energy on Se, 35% on Rb and 24% on Pd. Under 40 cm⁻¹ the fit can be off by tens of cm⁻¹, and can hide a weak instability. A mode can be low because its atoms are heavy, so these shares needn't show which atom is held most loosely.", "A separate calculation of its harmonic spectrum, by frozen waves, found no imaginary mode at its own wavevectors.", "The remaining notes are on the crystal's structure and ground state.", "Learned potentials relaxed some other structures of this formula and put them higher, and DFT didn't calculate them, so one may still be lower."]}, "run_times": {"this_property": ["Drawing of randomly displaced supercells: 1 s on 4 vCPUs (AMD EPYC).", "r²SCAN+rVV10 single point, 62 runs: from 16 s (20 atoms, 12 k-points) to 31 s (30 atoms, 6 k-points) on 4 vCPUs (AMD EPYC), summing to 21 min.", "r²SCAN+rVV10 single point, 80 runs: from 8 s (20 atoms, 18 k-points) to 26 s (30 atoms, 3×3×3 k-mesh) on 16 vCPUs (AMD EPYC), summing to 16 min.", "r²SCAN DFPT permittivity and Born charges with their ground state (5 atoms, 135 k-points, further k-points of its own for the field's response): 20 s on 16 vCPUs (AMD EPYC).", "phono3py and FourPhonon, phonon Boltzmann transport with three-phonon scattering and randomly sampled four-phonon processes, after a fit of force constants to given forces (5 atoms, 2,394 three-phonon q-points): 4.3 min on 16 vCPUs (AMD EPYC).", "Together these used 6.8 vCPU-hours."]}}